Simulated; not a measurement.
{"material": "amorphous Ta₀.₉Al₀.₁O₂.₄ on Ge", "family": "amorphous insulators on silicon, germanium and other cubic channels", "design": {"channel": "Ge", "host": "Ta", "guest": "Al", "share": 0.1, "nitrogen": 0}, "what": "one periodic stack of amorphous Ta₀.₉Al₀.₁O₂.₄ and Ge(001), with two interfaces", "formula": "Al4Ta32Ge88O102", "method": "A stack is periodic, with two abrupt interfaces on Ge(001), and has no native oxide, interlayer, hydrogen or fixed charge. The insulator has just enough extra anions to take the electrons of the faces' cut bonds. The insulator was melted and quenched between the faces by the learned potential PET-MAD, with every mass set to 25 u, under restraints that keep the channel whole, its back bonds free of anions, the anions apart and the film unpolarised. Then r²SCAN relaxed it for up to about eight steps at one k-point, with the channel's inner planes held, and lined up the two sides by the potentials at their atoms. The insulator's edges are medians over 6 cells of the glass alone, which PET-MAD quenched and r²SCAN relaxed. They are from PBE0 with 1/ε∞ of exact exchange, in one snapshot of PET-MAD's zero-point and 300 K vibrations. The channel's edges are HSE06's at r²SCAN's lattice, with the valence edge raised as spin–orbit coupling raises r²SCAN's. The code is our DFT code, but for the channel's lattice and spin–orbit shift and the glass's ε∞, which are VASP's.", "check_against_measurements": {"summary": "This method failed its check, against internal photoemission from one group on 12 channels and photoemission from seven groups on silicon. Between channels, a change in the insulator's conduction edge over the channel's valence edge was 0.68 eV off (root mean square), where 0.5 was allowed and predicting no change gives 0.70. A change of insulator was 0.69 eV off for electrons, against 0.64, and 0.87 for holes, against 0.92. Without silica, both were about twice as far off as predicting no change. Against internal photoemission, the conduction edges of insulators other than silica lay 0.5 eV too low on silicon, on average, and 0.5 eV too high on germanium. Barriers for holes were 0.7 eV too high on average, and Al₂O₃'s and HfO₂'s on silicon 0.9 to 2.3 eV too high. Nine of the alloy channels weren't compared, SiGe among them. The channel's gap, which the barrier for electrons subtracts, is unchecked, as are the density, the permittivity and the bonds.", "properties": {}}, "caveats": ["The potential feels no long-range field, and it sets where the ions near the interface end up, and so the interface's dipole. Melting eight pairs again in r²SCAN moved their mean barriers by up to 0.7 eV, and the standard errors leave that out.", "A stack has a gap if r²SCAN gives it over 0.3 eV at its one k-point. The others are averaged in, and the mean is unsound if they are the majority.", "By our own rule, a cell is partly crystallised if its cations' strongest Bragg peak is over half a perfect crystal's. Glassy ones have 0.15 to 0.4 of it, and some lie between.", "The hybrid's gaps of these glasses can miss those of real films by about 2 eV either way. Silica's is 9.9 eV against a measured 8.9 (Afanas'ev and Stesmans, 2000)."], "this_stack": {"electron_barrier_ev": 1.197, "hole_barrier_ev": 3.932, "r2scan_gap_at_one_k_point_ev": 0.838}, "mean_of_all_stacks": {"electron_barrier_ev": 1.615, "hole_barrier_ev": 3.513, "percent_with_a_gap": 90.0}, "partly_crystallised": false, "strongest_bragg_peak_of_the_cations": 0.321, "mean_atom_of_the_channel_faces": {"bonds_to_insulator_anions": 2.188, "bonds_to_insulator_cations": 0.0, "bonds_along_the_face": 0.0, "share_with_under_four_bonds": 0.0}, "largest_force_left_ev_angstrom": 0.162, "quench_ps": 13.8, "structure_from_learned_potential": {"lattice_angstrom": [[11.361, 0.0, 0.0], [0.0, 11.361, 0.0], [0.0, 0.0, 33.872]], "sites_fractional": [["Ge", 0.9706, 0.9731, 0.4146], ["Ge", 0.2618, 0.2795, 0.422], ["Ge", 0.9884, 0.5044, 0.4153], ["Ge", 0.2993, 0.8023, 0.4273], ["Ge", 0.5028, 0.9976, 0.4093], ["Ge", 0.7033, 0.2077, 0.4255], ["Ge", 0.4707, 0.4859, 0.4124], ["Ge", 0.7555, 0.7675, 0.4126], ["Ge", 0.1252, 0.3833, 0.3772], ["Ge", 0.3626, 0.1291, 0.3785], ["Ge", 0.1328, 0.8704, 0.3799], ["Ge", 0.3659, 0.6403, 0.3771], ["Ge", 0.6202, 0.3633, 0.3796], ["Ge", 0.864, 0.1312, 0.3803], ["Ge", 0.6257, 0.8771, 0.3694], ["Ge", 0.864, 0.6221, 0.3739], ["Ge", 0.9989, 0.251, 0.3379], ["Ge", 0.2459, 0.9997, 0.3362], ["Ge", 0.0016, 0.7476, 0.3365], ["Ge", 0.251, 0.5047, 0.3353], ["Ge", 0.4948, 0.247, 0.336], ["Ge", 0.7558, 0.0055, 0.3338], ["Ge", 0.4982, 0.7466, 0.3336], ["Ge", 0.742, 0.4911, 0.3358], ["Ge", 0.125, 0.125, 0.2935], ["Ge", 0.375, 0.375, 0.2935], ["Ge", 0.125, 0.625, 0.2935], ["Ge", 0.375, 0.875, 0.2935], ["Ge", 0.625, 0.125, 0.2935], ["Ge", 0.875, 0.375, 0.2935], ["Ge", 0.625, 0.625, 0.2935], ["Ge", 0.875, 0.875, 0.2935], ["Ge", 0.0, 0.0, 0.2516], ["Ge", 0.25, 0.25, 0.2516], ["Ge", 0.0, 0.5, 0.2516], ["Ge", 0.25, 0.75, 0.2516], ["Ge", 0.5, 0.0, 0.2516], ["Ge", 0.75, 0.25, 0.2516], ["Ge", 0.5, 0.5, 0.2516], ["Ge", 0.75, 0.75, 0.2516], ["Ge", 0.125, 0.375, 0.2096], ["Ge", 0.375, 0.125, 0.2096], ["Ge", 0.125, 0.875, 0.2096], ["Ge", 0.375, 0.625, 0.2096], ["Ge", 0.625, 0.375, 0.2096], ["Ge", 0.875, 0.125, 0.2096], ["Ge", 0.625, 0.875, 0.2096], ["Ge", 0.875, 0.625, 0.2096], ["Ge", 0.0, 0.25, 0.1677], ["Ge", 0.25, 0.0, 0.1677], ["Ge", 0.0, 0.75, 0.1677], ["Ge", 0.25, 0.5, 0.1677], ["Ge", 0.5, 0.25, 0.1677], ["Ge", 0.75, 0.0, 0.1677], ["Ge", 0.5, 0.75, 0.1677], ["Ge", 0.75, 0.5, 0.1677], ["Ge", 0.125, 0.125, 0.1258], ["Ge", 0.375, 0.375, 0.1258], ["Ge", 0.125, 0.625, 0.1258], ["Ge", 0.375, 0.875, 0.1258], ["Ge", 0.625, 0.125, 0.1258], ["Ge", 0.875, 0.375, 0.1258], ["Ge", 0.625, 0.625, 0.1258], ["Ge", 0.875, 0.875, 0.1258], ["Ge", 0.9964, 0.007, 0.0808], ["Ge", 0.248, 0.2503, 0.083], ["Ge", 0.0076, 0.4963, 0.0849], ["Ge", 0.2478, 0.7526, 0.0826], ["Ge", 0.5098, 0.9951, 0.0813], ["Ge", 0.746, 0.2557, 0.085], ["Ge", 0.5026, 0.502, 0.0811], ["Ge", 0.7504, 0.7518, 0.0834], ["Ge", 0.1321, 0.3813, 0.0396], ["Ge", 0.3771, 0.1272, 0.0428], ["Ge", 0.1222, 0.8754, 0.0403], ["Ge", 0.3752, 0.634, 0.0383], ["Ge", 0.6081, 0.3541, 0.0409], ["Ge", 0.8724, 0.146, 0.0394], ["Ge", 0.6188, 0.8537, 0.0359], ["Ge", 0.8797, 0.6193, 0.0464], ["Ge", 0.9838, 0.2946, 0.9946], ["Ge", 0.278, 0.9781, 0.0018], ["Ge", 0.0085, 0.7293, 0.001], ["Ge", 0.2693, 0.4939, 0.9953], ["Ge", 0.4272, 0.2692, 0.9903], ["Ge", 0.7475, 0.005, 0.0014], ["Ge", 0.4485, 0.7603, 0.9808], ["Ge", 0.7642, 0.4718, 0.0109], ["O", 0.1472, 0.4002, 0.8734], ["Ta", 0.4839, 0.157, 0.6696], ["O", 0.6551, 0.7644, 0.68], ["O", 0.7027, 0.9717, 0.6753], ["O", 0.6656, 0.4147, 0.8342], ["O", 0.2355, 0.9251, 0.4673], ["Ta", 0.5503, 0.5795, 0.5964], ["Ta", 0.1501, 0.7388, 0.6641], ["O", 0.7082, 0.6725, 0.7434], ["O", 0.6774, 0.0281, 0.952], ["O", 0.9536, 0.3665, 0.6325], ["O", 0.6347, 0.1861, 0.6586], ["O", 0.853, 0.3883, 0.5405], ["O", 0.4018, 0.5157, 0.5928], ["Ta", 0.1972, 0.6639, 0.9223], ["O", 0.1921, 0.1597, 0.8935], ["Ta", 0.7844, 0.0846, 0.6365], ["O", 0.8006, 0.8322, 0.7819], ["O", 0.8343, 0.5981, 0.8061], ["O", 0.6074, 0.0026, 0.8716], ["O", 0.4148, 0.4249, 0.9898], ["Ta", 0.3168, 0.6277, 0.7372], ["Ta", 0.1187, 0.2438, 0.5175], ["O", 0.5635, 0.7377, 0.9448], ["O", 0.9996, 0.032, 0.8968], ["O", 0.053, 0.2842, 0.9473], ["O", 0.6082, 0.9356, 0.7466], ["O", 0.9531, 0.7916, 0.8505], ["O", 0.2103, 0.0033, 0.9549], ["O", 0.6007, 0.0913, 0.4364], ["O", 0.6765, 0.97, 0.6025], ["O", 0.11, 0.8143, 0.911], ["O", 0.4191, 0.4616, 0.8315], ["O", 0.9096, 0.1244, 0.7602], ["Ta", 0.1659, 0.994, 0.903], ["O", 0.0052, 0.397, 0.8029], ["Ta", 0.3477, 0.4613, 0.647], ["O", 0.9847, 0.4493, 0.7107], ["O", 0.4677, 0.1303, 0.7225], ["O", 0.8872, 0.4192, 0.8769], ["Ta", 0.1444, 0.6415, 0.4895], ["O", 0.7712, 0.1814, 0.9083], ["Ta", 0.0374, 0.0414, 0.6565], ["O", 0.5882, 0.625, 0.5414], ["O", 0.8802, 0.9059, 0.715], ["O", 0.8124, 0.8846, 0.9007], ["O", 0.9728, 0.2489, 0.4995], ["O", 0.2742, 0.9476, 0.8646], ["Ta", 0.9428, 0.7604, 0.7957], ["O", 0.8177, 0.2256, 0.8345], ["O", 0.5796, 0.2449, 0.8736], ["O", 0.7896, 0.3886, 0.7658], ["O", 0.6538, 0.1658, 0.7724], ["O", 0.4637, 0.6794, 0.7183], ["Ta", 0.6099, 0.5963, 0.7036], ["O", 0.1243, 0.8878, 0.6428], ["O", 0.1425, 0.0806, 0.5316], ["Ta", 0.7542, 0.3254, 0.8752], ["Ta", 0.5775, 0.1176, 0.9145], ["Ta", 0.9235, 0.7453, 0.903], ["O", 0.5762, 0.6235, 0.814], ["O", 0.9777, 0.6647, 0.7477], ["Ta", 0.6949, 0.5307, 0.7901], ["O", 0.1187, 0.3089, 0.5675], ["O", 0.7005, 0.7304, 0.4608], ["Ta", 0.116, 0.9437, 0.5007], ["Ta", 0.4963, 0.4002, 0.875], ["O", 0.4127, 0.9117, 0.9853], ["Ta", 0.8498, 0.0283, 0.92], ["Ta", 0.809, 0.387, 0.5911], ["O", 0.0529, 0.6243, 0.4447], ["O", 0.4258, 0.0604, 0.9054], ["O", 0.2151, 0.249, 0.4711], ["O", 0.2602, 0.6481, 0.6407], ["Al", 0.0962, 0.3097, 0.6187], ["O", 0.7446, 0.2513, 0.4717], ["Ta", 0.449, 0.9629, 0.8561], ["O", 0.3415, 0.4971, 0.7004], ["Ta", 0.4196, 0.6388, 0.8396], ["Ta", 0.6451, 0.6045, 0.925], ["Ta", 0.5966, 0.8874, 0.64], ["O", 0.0899, 0.7844, 0.5179], ["Ta", 0.0302, 0.5127, 0.7616], ["O", 0.0852, 0.0272, 0.7085], ["O", 0.5038, 0.5706, 0.891], ["O", 0.286, 0.6935, 0.4669], ["O", 0.9289, 0.4042, 0.4468], ["O", 0.7622, 0.5283, 0.6814], ["O", 0.2838, 0.2508, 0.966], ["O", 0.6527, 0.4282, 0.9103], ["O", 0.0304, 0.89, 0.7791], ["O", 0.7788, 0.6527, 0.898], ["O", 0.1223, 0.6517, 0.9767], ["O", 0.0276, 0.606, 0.8965], ["O", 0.5903, 0.4856, 0.7429], ["Al", 0.8475, 0.356, 0.488], ["O", 0.7889, 0.2213, 0.6024], ["O", 0.4357, 0.8757, 0.4352], ["O", 0.7452, 0.4887, 0.4849], ["O", 0.2265, 0.4898, 0.9426], ["O", 0.9135, 0.9926, 0.6182], ["O", 0.3424, 0.6642, 0.7904], ["O", 0.8552, 0.5417, 0.6099], ["O", 0.6956, 0.5624, 0.9742], ["O", 0.0037, 0.9979, 0.4666], ["O", 0.3686, 0.342, 0.8998], ["O", 0.2759, 0.6365, 0.8726], ["O", 0.0095, 0.6532, 0.6614], ["O", 0.2162, 0.7435, 0.7155], ["O", 0.5545, 0.7454, 0.6103], ["Ta", 0.7995, 0.2299, 0.7799], ["O", 0.8674, 0.3918, 0.9808], ["O", 0.155, 0.4983, 0.5098], ["Ta", 0.9141, 0.5139, 0.6634], ["O", 0.1199, 0.1641, 0.6342], ["O", 0.5149, 0.5527, 0.4582], ["O", 0.9206, 0.7603, 0.959], ["O", 0.3727, 0.3825, 0.4333], ["O", 0.4625, 0.799, 0.8526], ["O", 0.8982, 0.1341, 0.6732], ["Ta", 0.2031, 0.3043, 0.9207], ["Al", 0.9788, 0.9924, 0.7442], ["Al", 0.5412, 0.0637, 0.7641], ["O", 0.4683, 0.0003, 0.6475], ["O", 0.1887, 0.5173, 0.7525], ["O", 0.8894, 0.9955, 0.9719], ["O", 0.8683, 0.8634, 0.4272], ["O", 0.1979, 0.4108, 0.6371], ["O", 0.3307, 0.7269, 0.9447], ["Ta", 0.7318, 0.8463, 0.7285], ["O", 0.6515, 0.4452, 0.5906], ["O", 0.5306, 0.542, 0.6535], ["O", 0.4095, 0.3008, 0.6515], ["Ta", 0.6383, 0.6026, 0.489], ["Ta", 0.0264, 0.4841, 0.8519], ["O", 0.0608, 0.6093, 0.8148], ["O", 0.531, 0.224, 0.9547], ["O", 0.4555, 0.0285, 0.8061]]}, "structure_after_r2scan": {"lattice_angstrom": [[11.361, 0.0, 0.0], [0.0, 11.361, 0.0], [0.0, 0.0, 33.872]], "sites_fractional": [["Ge", 0.967, 0.9678, 0.4142], ["Ge", 0.2586, 0.2796, 0.4215], ["Ge", 0.9877, 0.5004, 0.4159], ["Ge", 0.3014, 0.7971, 0.4268], ["Ge", 0.5009, 0.9989, 0.4096], ["Ge", 0.701, 0.2049, 0.4244], ["Ge", 0.4718, 0.4785, 0.4131], ["Ge", 0.7516, 0.7677, 0.4144], ["Ge", 0.1233, 0.3836, 0.3769], ["Ge", 0.3592, 0.128, 0.379], ["Ge", 0.1317, 0.8682, 0.381], ["Ge", 0.3717, 0.6375, 0.3786], ["Ge", 0.6182, 0.3594, 0.3793], ["Ge", 0.8633, 0.1271, 0.3807], ["Ge", 0.6247, 0.8778, 0.3702], ["Ge", 0.8586, 0.6191, 0.3762], ["Ge", 0.9977, 0.2492, 0.3373], ["Ge", 0.2438, 0.9978, 0.336], ["Ge", 0.9989, 0.7448, 0.3372], ["Ge", 0.2524, 0.5054, 0.3354], ["Ge", 0.4922, 0.2447, 0.3355], ["Ge", 0.7553, 0.004, 0.3333], ["Ge", 0.4989, 0.7461, 0.3335], ["Ge", 0.7404, 0.4895, 0.3355], ["Ge", 0.125, 0.125, 0.2935], ["Ge", 0.375, 0.375, 0.2935], ["Ge", 0.125, 0.625, 0.2935], ["Ge", 0.375, 0.875, 0.2935], ["Ge", 0.625, 0.125, 0.2935], ["Ge", 0.875, 0.375, 0.2935], ["Ge", 0.625, 0.625, 0.2935], ["Ge", 0.875, 0.875, 0.2935], ["Ge", 0.0, 0.0, 0.2516], ["Ge", 0.25, 0.25, 0.2516], ["Ge", 0.0, 0.5, 0.2516], ["Ge", 0.25, 0.75, 0.2516], ["Ge", 0.5, 0.0, 0.2516], ["Ge", 0.75, 0.25, 0.2516], ["Ge", 0.5, 0.5, 0.2516], ["Ge", 0.75, 0.75, 0.2516], ["Ge", 0.125, 0.375, 0.2096], ["Ge", 0.375, 0.125, 0.2096], ["Ge", 0.125, 0.875, 0.2096], ["Ge", 0.375, 0.625, 0.2096], ["Ge", 0.625, 0.375, 0.2096], ["Ge", 0.875, 0.125, 0.2096], ["Ge", 0.625, 0.875, 0.2096], ["Ge", 0.875, 0.625, 0.2096], ["Ge", 0.0, 0.25, 0.1677], ["Ge", 0.25, 0.0, 0.1677], ["Ge", 0.0, 0.75, 0.1677], ["Ge", 0.25, 0.5, 0.1677], ["Ge", 0.5, 0.25, 0.1677], ["Ge", 0.75, 0.0, 0.1677], ["Ge", 0.5, 0.75, 0.1677], ["Ge", 0.75, 0.5, 0.1677], ["Ge", 0.125, 0.125, 0.1258], ["Ge", 0.375, 0.375, 0.1258], ["Ge", 0.125, 0.625, 0.1258], ["Ge", 0.375, 0.875, 0.1258], ["Ge", 0.625, 0.125, 0.1258], ["Ge", 0.875, 0.375, 0.1258], ["Ge", 0.625, 0.625, 0.1258], ["Ge", 0.875, 0.875, 0.1258], ["Ge", 0.9962, 0.006, 0.082], ["Ge", 0.2482, 0.2492, 0.0843], ["Ge", 0.0056, 0.4975, 0.0855], ["Ge", 0.2467, 0.7526, 0.0834], ["Ge", 0.5102, 0.9939, 0.0815], ["Ge", 0.7458, 0.2552, 0.0856], ["Ge", 0.5023, 0.5015, 0.0822], ["Ge", 0.7492, 0.7521, 0.0838], ["Ge", 0.1306, 0.3791, 0.0415], ["Ge", 0.3751, 0.1243, 0.044], ["Ge", 0.1193, 0.8746, 0.0408], ["Ge", 0.3741, 0.6326, 0.0401], ["Ge", 0.6067, 0.3532, 0.0418], ["Ge", 0.8721, 0.1434, 0.0409], ["Ge", 0.6194, 0.8527, 0.0352], ["Ge", 0.8752, 0.6182, 0.0467], ["Ge", 0.9828, 0.291, 0.9984], ["Ge", 0.2744, 0.9772, 0.0036], ["Ge", 0.0052, 0.7278, 0.0034], ["Ge", 0.2687, 0.49, 0.9992], ["Ge", 0.4325, 0.2669, 0.9941], ["Ge", 0.751, 0.0029, 0.0032], ["Ge", 0.452, 0.7589, 0.9852], ["Ge", 0.7626, 0.4683, 0.0125], ["O", 0.1475, 0.3976, 0.8777], ["Ta", 0.4834, 0.1394, 0.671], ["O", 0.6362, 0.7504, 0.6862], ["O", 0.7025, 0.9471, 0.6765], ["O", 0.667, 0.4022, 0.8313], ["O", 0.2338, 0.9219, 0.4664], ["Ta", 0.551, 0.5556, 0.5976], ["Ta", 0.1501, 0.7203, 0.6629], ["O", 0.6943, 0.6618, 0.7476], ["O", 0.68, 0.0278, 0.9539], ["O", 0.947, 0.354, 0.6318], ["O", 0.6355, 0.1635, 0.6606], ["O", 0.8409, 0.37, 0.541], ["O", 0.4018, 0.4945, 0.5949], ["Ta", 0.1939, 0.663, 0.9269], ["O", 0.1955, 0.1606, 0.8964], ["Ta", 0.7818, 0.061, 0.6367], ["O", 0.8011, 0.8126, 0.7852], ["O", 0.8408, 0.5696, 0.8044], ["O", 0.6053, 0.9912, 0.8746], ["O", 0.4133, 0.4225, 0.9931], ["Ta", 0.2881, 0.5948, 0.7405], ["Ta", 0.1136, 0.2351, 0.5167], ["O", 0.5602, 0.7299, 0.9467], ["O", 0.0017, 0.0304, 0.8981], ["O", 0.0534, 0.2784, 0.951], ["O", 0.615, 0.9314, 0.7518], ["O", 0.9499, 0.7824, 0.852], ["O", 0.2052, 0.0001, 0.9566], ["O", 0.5983, 0.0907, 0.4376], ["O", 0.6732, 0.9496, 0.6043], ["O", 0.1089, 0.8082, 0.9141], ["O", 0.4169, 0.4562, 0.8325], ["O", 0.9204, 0.1066, 0.763], ["Ta", 0.168, 0.9981, 0.904], ["O", 0.0116, 0.3823, 0.808], ["Ta", 0.343, 0.4413, 0.6487], ["O", 0.9805, 0.4393, 0.7078], ["O", 0.47, 0.1198, 0.7242], ["O", 0.8854, 0.4122, 0.8785], ["Ta", 0.1456, 0.6415, 0.4889], ["O", 0.7691, 0.1763, 0.9077], ["Ta", 0.037, 0.0235, 0.6561], ["O", 0.5906, 0.6014, 0.5441], ["O", 0.8775, 0.8891, 0.7184], ["O", 0.8157, 0.8816, 0.903], ["O", 0.9659, 0.2366, 0.5005], ["O", 0.2733, 0.9458, 0.8654], ["Ta", 0.9482, 0.7466, 0.7971], ["O", 0.8211, 0.2192, 0.8333], ["O", 0.5781, 0.2386, 0.8743], ["O", 0.8308, 0.3778, 0.7616], ["O", 0.6647, 0.1672, 0.7701], ["O", 0.4482, 0.6429, 0.7237], ["Ta", 0.5949, 0.5832, 0.7061], ["O", 0.1301, 0.8725, 0.6433], ["O", 0.1419, 0.0744, 0.5317], ["Ta", 0.7537, 0.3176, 0.8737], ["Ta", 0.5769, 0.1137, 0.916], ["Ta", 0.9232, 0.7388, 0.9051], ["O", 0.5767, 0.6202, 0.8179], ["O", 0.9627, 0.6493, 0.7481], ["Ta", 0.6843, 0.5298, 0.7916], ["O", 0.1105, 0.2999, 0.567], ["O", 0.692, 0.7286, 0.4623], ["Ta", 0.1138, 0.9407, 0.4992], ["Ta", 0.4941, 0.3942, 0.876], ["O", 0.4075, 0.9092, 0.9874], ["Ta", 0.8518, 0.0258, 0.9215], ["Ta", 0.8028, 0.3647, 0.5917], ["O", 0.0564, 0.6195, 0.4437], ["O", 0.4247, 0.0568, 0.9059], ["O", 0.2093, 0.2473, 0.4706], ["O", 0.2626, 0.627, 0.642], ["Al", 0.0888, 0.2963, 0.6177], ["O", 0.7385, 0.2569, 0.4702], ["Ta", 0.4488, 0.9591, 0.8564], ["O", 0.3242, 0.4695, 0.7027], ["Ta", 0.4074, 0.6323, 0.8418], ["Ta", 0.6415, 0.5991, 0.9257], ["Ta", 0.591, 0.8671, 0.6419], ["O", 0.0891, 0.7828, 0.5169], ["Ta", 0.9866, 0.4903, 0.7625], ["O", 0.0852, 0.0087, 0.7082], ["O", 0.4988, 0.5646, 0.892], ["O", 0.2903, 0.691, 0.4675], ["O", 0.9444, 0.398, 0.4499], ["O", 0.7595, 0.5309, 0.6834], ["O", 0.2865, 0.2493, 0.9692], ["O", 0.6524, 0.4233, 0.9081], ["O", 0.0366, 0.873, 0.7798], ["O", 0.7772, 0.6493, 0.9], ["O", 0.1185, 0.6471, 0.9797], ["O", 0.0256, 0.6005, 0.8999], ["O", 0.6017, 0.4646, 0.7456], ["Al", 0.8485, 0.3505, 0.4873], ["O", 0.788, 0.1975, 0.6034], ["O", 0.4361, 0.8747, 0.4351], ["O", 0.7615, 0.4934, 0.4856], ["O", 0.2239, 0.4838, 0.9466], ["O", 0.9128, 0.9697, 0.6193], ["O", 0.3283, 0.6432, 0.7925], ["O", 0.8386, 0.5239, 0.6095], ["O", 0.6901, 0.5506, 0.9742], ["O", 0.0024, 0.9999, 0.4656], ["O", 0.3695, 0.341, 0.9029], ["O", 0.2744, 0.6326, 0.8758], ["O", 0.0055, 0.6423, 0.6584], ["O", 0.2029, 0.7183, 0.716], ["O", 0.5572, 0.7214, 0.6141], ["Ta", 0.8149, 0.2206, 0.7784], ["O", 0.8681, 0.3882, 0.9839], ["O", 0.1549, 0.5062, 0.5138], ["Ta", 0.9059, 0.5065, 0.6622], ["O", 0.112, 0.1506, 0.634], ["O", 0.5255, 0.5341, 0.4597], ["O", 0.9173, 0.7566, 0.961], ["O", 0.3688, 0.3814, 0.4346], ["O", 0.4541, 0.794, 0.8511], ["O", 0.8948, 0.1093, 0.6744], ["Ta", 0.2025, 0.3052, 0.9255], ["Al", 0.9826, 0.9741, 0.7448], ["Al", 0.5493, 0.0644, 0.7658], ["O", 0.4651, 0.9802, 0.6502], ["O", 0.1569, 0.5013, 0.7548], ["O", 0.8924, 0.9937, 0.9732], ["O", 0.8685, 0.8572, 0.4301], ["O", 0.1948, 0.3906, 0.6372], ["O", 0.3284, 0.7205, 0.9495], ["Ta", 0.7284, 0.8325, 0.7323], ["O", 0.6417, 0.4137, 0.5953], ["O", 0.5237, 0.5211, 0.657], ["O", 0.4077, 0.282, 0.6533], ["Ta", 0.6432, 0.5948, 0.4902], ["Ta", 0.0269, 0.4768, 0.854], ["O", 0.0536, 0.6025, 0.817], ["O", 0.5284, 0.2177, 0.956], ["O", 0.4626, 0.0344, 0.8081]]}, "definitions": "The barrier for holes is the channel's valence edge less the insulator's, and that for electrons is the insulator's conduction edge less the channel's. By our own rule, the glass's valence edge passes over one filled level for every 20 anions, which in oxides usually puts it 0.2 to 0.7 eV under the highest, and with nitrogen can put it further. Its conduction edge passes over up to as many empty levels that are spread over fewer than ten atoms.", "run_times": ["r²SCAN and HSE06 on the channel's crystal in our DFT code (8 atoms): 44 s on 16 vCPUs (Intel Xeon).", "melt, quench and vibrations of the glass with PET-MAD, 6 runs (102 atoms): 797 to 1,451 s each on 4 vCPUs (AMD EPYC, Intel Xeon).", "r²SCAN relaxation of the glass in our DFT code, 6 runs (102 atoms): 92 to 294 s each on 16 vCPUs (AMD EPYC).", "levels of the glass in our DFT code, once with HSE06 and twice with dielectric-dependent PBE0, 6 runs (102 atoms): 207 to 438 s each on 16 vCPUs (AMD EPYC, Intel Xeon).", "melt and quench of the insulator on the channel with PET-MAD, 10 runs (226 atoms): 741 to 2,084 s each on 16 vCPUs (AMD EPYC, Intel Xeon).", "r²SCAN relaxation of the stack in our DFT code, 10 runs (226 atoms): 244 to 686 s each on 16 vCPUs (AMD EPYC, Intel Xeon)."]}